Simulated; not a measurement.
{"formula": "Ca2Cu3", "space_group": "Cmce", "property": "optical response and colour of a metal", "method": {"name": "r²SCAN", "program": "dft", "known_error": "In our tests on 21 metals, its reflectance near 633 nm missed the measured one by 4 percentage points in the median, but by 19 to 28 in copper, TiN and AuAl₂, and in an earlier test by 38 in VN."}, "notes": ["The spectrum is that of independent particles, without local fields or spin–orbit coupling. The free electrons' damping isn't calculated, but taken as 0.1 eV. The transitions between bands are smeared by 0.1 eV, and their lifetimes, which would smooth peaks and dips, are left out.", "A reflectance is a flat surface's at normal incidence, and the colour is that of its mirror reflection in daylight. They and ε are means over polarisations. The film is free-standing and has that mean ε, and the sunlight is AM1.5G. The sphere is far smaller than the wavelength, and a value for a range is a mean over photon energy.", "r²SCAN puts the filled d bands of Cu too high, so any transitions from them begin too low, in a true metal by some tenths of an eV.", "The lowest plasmon is taken as the first energy at which ε₁ rises through zero with an ε₂ under 2, or under 5 if that zero is sharp. The strongest peak of energy loss can lie far higher. Over 8 eV ε₁ often grazes zero, so the plasmon can be many eV wide, and another zero could have counted. Its energy hasn't been tested against measurement."], "values": {"unscreened_plasma_energy_of_free_electrons_eV": 4.53, "least_unscreened_plasma_energy_over_polarisations_eV": 3.27, "polarisation_of_plasmon_and_onset": "along c", "lowest_plasmon_eV": 9.42, "interband_onset_eV": null, "reflectance_percent": {"450 nm": 50, "550 nm": 60, "633 nm": 70, "650 nm": 70}, "permittivity_at_633_nm": {"ε1": -10, "ε2": 8.5}, "interband_ε2": {"0.5 eV": 79, "0.75 eV": 48, "1 eV": 29, "1.25 eV": 22, "1.5 eV": 15, "2 eV": 7.9, "3 eV": 6.1, "5 eV": 3.8}, "plasmonic_quality_−ε1/ε2_at_633_nm": 1.2, "colour_CIELAB": {"L*": 83, "a*": 3, "b*": 10, "C*": 11}, "sunlight_absorbed_by_an_opaque_piece_percent": 31, "daylight_through_a_10_nm_film_percent": 45, "width_of_hyperbolic_range_eV": 0.0, "absorption_of_a_small_sphere_in_water_um2_per_um3": {"400 to 700 nm": 32, "700 to 1350 nm": 4.7}, "mean_interband_ε2_from_800_to_2500_nm": 35}, "structure": {"cell": {"a": 5.091, "b": 9.877, "c": 7.874}, "sites": [["Ca", "8f", 0, 0.1602, 0.4031], ["Cu", "4a", 0, 0, 0], ["Cu", "8e", 0.25, 0.413, 0.25]], "relaxed_in": "r²SCAN", "starting_structure": "a calculated one from the Alexandria database"}, "ground_state": {"method": "r²SCAN", "program": "dft", "energy_above_hull_meV_per_atom": 10, "magnetic_order": "none"}, "notes_on_the_results": {"notes": ["The free electrons' plasma energy is 4.53 eV (4.8 along a, 3.3 along b and 5.3 along c). The plasmon is given for light polarised along c, where the crystal conducts best. With the transitions between bands, the lowest plasmon lies at 9.42 eV, where that polarisation's ε₁ rises through zero and ε₂, with the free electrons' part, is 1.1.", "For light polarised along c, the ε₂ of the transitions between bands is already over 1 at 0.3 eV, the lowest energy that is looked at, so no onset is given. A clear window, in which it stays under 1 just above the plasmon, is looked for only where the plasmon lies under 5 eV.", "At 633 nm, by axis, ε is −13 + 9.3i along a, −5.7 + 9.9i along b and −11 + 6.3i along c. Depending on the polarisation, it reflects 75% along a, 57% along b and 77% along c, a contrast of 20 points.", "The absorption of a small sphere of it in water has no strong, clear peak between 0.5 and 5 eV, but rises to 106 μm² per μm³ by 5 eV. The sphere's plasmon needs ε₁ near −3.5 and a small ε₂.", "From 3.93 eV to 4.15 eV, ε₁ is negative for one polarisation and positive for another. But to count as hyperbolic it has to be larger in size than ε₂ in both, and no such range is 0.05 eV wide. Within that stretch it comes nearest at 4.04 eV, where ε is −2.6 + 3.6i along a, 0.24 + 5.6i along b and −1.2 + 4.0i along c."]}, "run_times": {"this_property": ["r²SCAN single point with independent-particle optics (10 atoms, 400 k-points, 200-point k-mesh for the optics, 156 bands, k·p interpolation between the k-points): 2.5 min on 4 vCPUs (AMD EPYC)."]}}